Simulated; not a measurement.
{"material": "amorphous As₄₆Sb₁₈Se₃₆", "family": "selector and phase-change alloys", "design": {"base": "As", "second": "Sb", "second_percent": 18, "third": "Se", "third_percent": 36, "fourth": null, "fourth_percent": 0}, "nominal_atomic_percent": {"As": 46.0, "Sb": 18.0, "Se": 36.0}, "method": "One cell of this glass, which learned potentials quenched from the melt and DFT then relaxed. One cell's values scatter about the glass's. The melts were cooled under a load, which was chosen to bring six trial glasses near their measured densities. So fast a quench leaves more disorder than a real glass has, and the composition may really crystallise or unmix. VASP then calculated the cells in r²SCAN+rVV10 at one k-point, without spin. A cell counts as relaxed if no force is over 0.15 eV/Å. A learned potential proposes how the ions follow a strain or a field, and directions in which it slides are pinned. That can leave one cell's modulus a fifth too high. The moduli are Voigt's averages, an upper bound. Neighbours are counted within 0.4 Å of the sum of their covalent radii but not across four-membered rings, and their means are over the atoms. The mean bond length averages each kind of bond's median. The formation energy is from the elements' crystals and molecules, whose runs had their own cutoff and k-meshes, with no correction. The electrons' responses are plain r²SCAN's. The spectrum is of independent electrons on a finer mesh, with the empty bands raised by HSE06's shift. Tauc's line is fitted where α is 100,000 to 400,000 per cm. The index is at 1550 nm, from that spectrum alone. The index leaves out the defects' absorption, below the Tauc gap or under 0.25 eV in r²SCAN. A nearly gapless cell's index can be a fifth from the others'.", "check_against_measurements": {"summary": "Against measurements on chalcogenide films and glasses, this method's mean error, and its root-mean-square error in a change, were: density 3% low and 4% (32 cases, and 1 with no value); Young's modulus 14% low and 20% (32 cases); index 7% high and 11% (18 cases); dielectric constant κ 4% high and 24% (8 cases, and 2 with no value); Tauc gap 22% low and 29% (27 cases). Over amorphous materials of all sorts, they were 1% high and 2% for 50 bond lengths, and 1% high and 13% for 53 coordination numbers. Between like materials the Tauc gap did no better than predicting no change. There were too few cases to judge dielectric constant κ. No formation energy or thermal conductivity was compared.", "properties": {"density": {"bar": "met", "least_change_taken_as_resolved": "10%"}, "Young's modulus": {"bar": "missed, with an error in a change of 20%, against a bar of 13% and 44% for predicting no change", "least_change_taken_as_resolved": "22%"}, "refractive index": {"bar": "missed, with an error in a change of 11%, against a bar of 3.5% and 22% for predicting no change", "least_change_taken_as_resolved": "13%"}, "mean bond length": {"bar": "missed, with an error in a change of 2.7% among films, against a bar of 2% and 22% for predicting no change", "least_change_taken_as_resolved": "4%"}, "mean coordination number": {"bar": "missed, with an error in a change of 13% (15% among films), against a bar of 10% and 69% for predicting no change", "least_change_taken_as_resolved": "17%"}}, "failed": {"Tauc gap, between like materials": "an error in a change of 29%, against a bar of 9% and 24% for predicting no change"}}, "atoms_in_the_cell": {"As": 46, "Sb": 18, "Se": 36}, "density_g_per_cm3": 4.912, "youngs_modulus_gpa": 22.317, "mean_coordination": 2.7, "mean_bond_length_angstrom": 2.54, "formation_energy_ev_per_atom": -0.01, "refractive_index": 3.635, "tauc_gap_ev": 1.093, "bulk_modulus_gpa": 19.082, "shear_modulus_gpa": 8.55, "hse06_gap_between_levels_at_gamma_ev": 0.706, "failures": ["It gave no response to a field. Its Born charges missed their sum rule by over 0.1 e an atom, as a stalled run's can, and it is left out."], "structure_from_the_learned_potential": {"cubic_cell_side_angstrom": 14.171, "positions_angstrom": {"As": [[8.76, 3.764, 8.338], [3.061, 1.789, 1.675], [5.011, 11.323, 0.365], [9.992, 7.688, 8.974], [7.876, 8.061, 2.784], [11.493, 10.836, 7.614], [9.199, 11.505, 8.24], [6.042, 2.84, 13.787], [11.725, 10.045, 12.501], [7.944, 6.12, 10.971], [8.716, 11.993, 10.669], [1.043, 10.23, 1.822], [6.69, 13.124, 13.959], [2.931, 10.555, 3.399], [8.418, 3.485, 13.973], [8.319, 9.6, 11.114], [5.829, 4.727, 10.857], [3.64, 12.523, 2.025], [13.641, 7.868, 9.09], [9.472, 11.035, 1.18], [6.394, 14.048, 2.068], [5.288, 4.722, 8.386], [12.121, 13.55, 0.79], [3.107, 6.934, 2.173], [9.24, 10.017, 3.447], [9.394, 1.224, 13.858], [5.998, 0.806, 12.471], [7.446, 5.767, 7.866], [13.14, 12.27, 8.761], [0.371, 6.414, 3.992], [9.419, 2.333, 3.49], [11.732, 9.321, 9.515], [7.499, 5.52, 5.397], [9.413, 4.107, 10.724], [2.909, 2.887, 13.641], [10.076, 6.898, 0.143], [5.524, 2.168, 1.923], [4.565, 8.854, 2.705], [7.533, 7.966, 5.226], [8.765, 0.562, 1.919], [3.548, 0.666, 12.712], [1.673, 12.247, 0.484], [8.201, 9.262, 8.656], [9.691, 6.388, 2.512], [10.355, 12.959, 2.462], [10.631, 1.458, 6.895]], "Sb": [[4.881, 7.722, 13.629], [13.741, 5.64, 0.127], [6.937, 12.622, 6.028], [11.846, 0.069, 10.035], [7.927, 4.294, 2.377], [4.835, 7.953, 5.26], [0.75, 2.546, 4.676], [13.956, 2.536, 11.213], [11.237, 4.717, 7.658], [13.424, 11.442, 3.456], [1.045, 8.844, 7.144], [3.381, 12.136, 7.931], [0.801, 8.498, 11.37], [5.34, 2.174, 5.436], [13.866, 13.871, 6.755], [0.643, 4.75, 8.009], [3.335, 1.345, 10.131], [5.05, 8.598, 9.393]], "Se": [[9.551, 0.418, 8.801], [11.542, 13.844, 5.556], [0.818, 11.883, 5.471], [4.241, 6.54, 11.247], [11.71, 10.195, 0.821], [7.961, 1.523, 5.246], [12.6, 2.022, 8.226], [1.506, 4.366, 10.495], [11.213, 4.785, 13.986], [7.789, 6.461, 13.392], [5.957, 10.066, 11.317], [4.941, 5.722, 1.14], [5.722, 2.37, 8.032], [13.192, 4.473, 4.726], [2.366, 3.713, 2.977], [7.162, 11.264, 3.738], [11.547, 5.15, 10.227], [13.517, 8.215, 5.166], [0.917, 0.339, 10.284], [2.849, 9.99, 9.528], [5.384, 10.711, 7.034], [4.636, 13.793, 5.42], [12.935, 7.328, 12.502], [2.367, 6.597, 7.352], [10.511, 7.109, 6.729], [4.777, 13.353, 9.673], [13.807, 13.874, 2.462], [2.132, 2.912, 6.866], [0.568, 2.247, 13.67], [13.268, 7.227, 2.122], [5.14, 5.34, 4.858], [2.305, 7.728, 0.025], [13.967, 10.824, 12.125], [11.598, 1.747, 0.514], [3.195, 11.249, 12.978], [10.717, 12.31, 11.975]]}}, "structure_relaxed_by_dft": {"cubic_cell_side_angstrom": 14.206, "positions_angstrom": {"As": [[8.647, 3.935, 8.256], [3.174, 1.768, 1.736], [5.12, 11.207, 0.604], [10.115, 7.862, 9.126], [7.853, 8.016, 2.639], [11.434, 11.108, 7.69], [9.138, 11.67, 8.406], [6.17, 2.715, 13.762], [11.875, 10.124, 12.518], [7.846, 6.215, 10.979], [8.851, 12.177, 10.88], [1.011, 10.17, 2.01], [6.798, 13.034, 0.081], [2.888, 10.469, 3.605], [8.528, 3.46, 14.0], [8.366, 9.765, 11.234], [5.731, 4.832, 10.82], [3.677, 12.424, 2.218], [13.668, 8.005, 9.071], [9.593, 10.993, 1.039], [6.458, 14.118, 2.282], [5.188, 4.769, 8.324], [12.235, 13.587, 0.802], [3.046, 6.771, 2.132], [9.26, 9.939, 3.288], [9.51, 1.199, 13.923], [6.095, 0.552, 12.658], [7.298, 5.95, 7.847], [12.937, 12.672, 8.857], [0.446, 6.324, 3.979], [9.644, 2.345, 3.449], [11.83, 9.561, 9.57], [7.538, 5.543, 5.426], [9.259, 4.154, 10.681], [2.974, 2.736, 13.691], [10.029, 6.875, 14.182], [5.645, 2.216, 1.91], [4.453, 8.73, 2.772], [7.552, 7.994, 5.105], [8.852, 0.531, 1.961], [3.638, 0.426, 12.963], [1.744, 12.145, 0.626], [8.263, 9.386, 8.793], [9.743, 6.398, 2.378], [10.426, 12.873, 2.418], [10.225, 1.543, 6.561]], "Sb": [[4.644, 7.765, 13.563], [13.822, 5.575, 0.003], [7.24, 12.52, 5.899], [11.479, 0.505, 9.895], [8.047, 4.243, 2.346], [4.845, 7.858, 5.27], [0.867, 2.435, 4.72], [14.12, 2.357, 11.078], [11.141, 4.819, 7.602], [13.454, 11.507, 3.576], [1.113, 8.898, 7.13], [3.63, 12.401, 7.802], [0.852, 8.535, 11.338], [4.654, 2.158, 5.602], [13.627, 14.152, 6.722], [0.463, 4.78, 8.025], [3.585, 1.279, 10.415], [5.1, 8.821, 9.458]], "Se": [[9.236, 0.589, 8.557], [11.268, 13.832, 5.537], [0.699, 11.996, 5.644], [4.115, 6.632, 11.152], [11.864, 10.194, 0.858], [8.112, 1.602, 5.18], [12.636, 2.188, 8.284], [1.466, 4.346, 10.478], [11.225, 4.793, 13.798], [7.684, 6.367, 13.411], [5.998, 10.201, 11.471], [4.886, 5.697, 0.963], [5.698, 2.414, 7.999], [13.362, 4.402, 4.937], [2.428, 3.703, 3.01], [7.159, 11.175, 3.631], [11.441, 5.101, 10.211], [13.712, 8.246, 5.061], [1.22, 0.29, 10.066], [2.911, 10.144, 9.502], [5.59, 10.788, 7.126], [4.782, 13.755, 5.545], [13.034, 7.281, 12.417], [2.278, 6.57, 7.332], [10.568, 7.32, 6.86], [5.052, 13.428, 9.681], [13.921, 13.89, 2.497], [2.145, 2.912, 6.934], [0.662, 2.074, 13.614], [13.212, 6.95, 2.147], [5.224, 5.262, 4.78], [2.092, 7.666, 0.074], [14.134, 10.87, 12.142], [11.641, 1.735, 0.655], [3.298, 11.028, 13.246], [10.886, 12.374, 12.151]]}}, "run_times": ["melt and quench on a learned NEP in LAMMPS, and an anneal on PET-MAD-S 1.6, 6 runs (100 atoms): 1,048 to 1,310 s each on 4 vCPUs (AMD EPYC).", "r²SCAN+rVV10 relaxation in VASP, 6 runs (100 atoms): 766 to 1,375 s each on 16 vCPUs (AMD EPYC).", "r²SCAN response to a field in VASP, 3 runs (100 atoms): 1,735 to 6,197 s each on 16 vCPUs (AMD EPYC).", "r²SCAN+rVV10 force constants in VASP, 2 runs (100 atoms): 718 to 788 s each on 16 vCPUs (AMD EPYC).", "r²SCAN+rVV10 elastic constants in VASP, 5 runs (100 atoms): 767 to 1,532 s each on 16 vCPUs (AMD EPYC).", "HSE06 levels in VASP, 4 runs (100 atoms): 147 to 307 s each on 16 vCPUs (AMD EPYC, Intel Xeon).", "r²SCAN optical spectrum in VASP, 4 runs (100 atoms): 512 to 908 s each on 16 vCPUs (AMD EPYC).", "r²SCAN response to a field in VASP, with no result: 93 s on 16 vCPUs (AMD EPYC).", "r²SCAN+rVV10 elastic constants in VASP, with no result: 1,088 s on 16 vCPUs (AMD EPYC)."]}